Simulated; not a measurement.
{"formula": "PuVF6", "space_group": "C2/m", "property": "magnetic ground state among collinear orders", "method": {"name": "r²SCAN+U (U = 1 eV on Pu and 1 eV on V)", "program": "dft", "known_error": "On oxides and halides with a U in our tests, it told rightly whether a magnet has a net moment or is an antiferromagnet in 158 of 184, missed measured ordered moments by 0.3 μB on average, and gave an order to 10 of 11 that really have none."}, "notes": ["The moments are spins alone, and a site's is that within a sphere whose radius is about 0.4 of its atom's shortest bond.", "The values with spin–orbit coupling rest on a further run, with no atom moved and the spins started along c. All the others leave it out. A small change in an actinide's spin doesn't show that the coupling matters little.", "The moments on plutonium are the spins alone, without the orbital moment, which opposes the spin and is usually as large or larger. The real moments on plutonium, and their order, may be quite different, or they may vanish. With five 5f electrons plutonium's real moment is about 1 μB at most, and with six it is zero, so a larger spin here doesn't mean a larger real moment.", "In our tests on five chlorides and bromides, the gap in r²SCAN with a U was up to 1.5 eV too narrow. We have tested no fluoride, whose gap may be several eV too narrow.", "With spin–orbit coupling a gap in r²SCAN+U is usually too narrow, so it needn't be nearer the real one than the gap without.", "With a U, an order of the d orbitals can distort a crystal far more than it really does."], "caution": "Some of these results are doubtful; see the notes after them.", "values": {"magnetic_order": "ferromagnetic", "kind_of_order_is_decided_in_this_method": true, "net_moment_μB_per_formula_unit": 7.0, "magnetisation_T": 0.58, "site_moments_μB": {"Pu": 4.39, "V": 1.56}, "with_spin_orbit": {"sizes_of_spin_moments_μB": {"Pu": 4.23, "V": 1.56}, "net_spin_moment_μB_per_formula_unit": 6.85}, "without_it_on_the_same_k_points": {"sizes_of_spin_moments_μB": {"Pu": 4.39, "V": 1.56}, "net_spin_moment_μB_per_formula_unit": 7.0}, "list_of_orders": [{"order": "parallel spins", "energy_meV_per_magnetic_atom": 0}, {"order": "spins opposed in none of the Pu–V pairs at 4.11 Å, half at 4.15 Å and all of the Pu–Pu pairs at 5.74 Å", "energy_meV_per_magnetic_atom": 0.6}, {"order": "spins opposed in none of the Pu–V pairs at 4.11 Å, half at 4.15 Å and none of the Pu–Pu pairs at 5.74 Å", "energy_meV_per_magnetic_atom": 0.7}, {"order": "Pu opposed to V (spins opposed in all of the Pu–V pairs at 4.11 Å, all at 4.15 Å and none of the Pu–Pu pairs at 5.74 Å)", "energy_meV_per_magnetic_atom": 7.1}]}, "structure": {"cell": {"a": 10.012, "b": 6.002, "c": 5.741, "beta": 124.77}, "sites": [["Pu", "2a", 0, 0, 0], ["V", "2d", 0, 0.5, 0.5], ["F", "4i", 0.2742, 0, 0.3704], ["F", "8j", 0.0476, 0.27, 0.7764]], "relaxed_in": "r²SCAN+U (U = 1 eV on Pu and 1 eV on V)", "starting_structure": "a calculated one from the Alexandria database"}, "ground_state": {"method": "r²SCAN+U", "program": "dft", "energy_above_hull_meV_per_atom": 94}, "notes_on_the_results": {"notes": ["By their coarse meshes of k-points, the list's energies can be several meV off.", "The crystal's relaxation moved far from the starting structure.", "The crystal's relaxation began in space group Fm-3m with 8 atoms in the primitive cell, and didn't keep that symmetry.", "The pairs that F bridges at over 140° are Pu–F–V at 4.11 Å (150°) and 4.15 Å (158°).", "This is the lowest state found from 11 collinear starts. The list's distances and energies, per Pu or V atom, are from rougher runs with fewer k-points, on the structure relaxed from parallel spins. With the full k-points, and relaxed only where that promised a gain, the best other state lies 0.5 meV per Pu or V atom higher. The list leaves out further states, from +0.9 up.", "The electrons with a U may settle in several states, and this is the lowest that a search found in this cell. The orbitals with a U have less symmetry than the starting structure, and the atoms were free to follow."]}}